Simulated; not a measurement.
{"formula": "Sr3Al2ZrO8", "space_group": "P-3m1", "property": "band gap", "method": {"name": "HSE06, without phonons or spin–orbit coupling, but for the values that name the coupling", "program": "dft", "known_error": "In our tests on crystals other than halides to which it gave 4 to 6 eV, HSE06 missed 14 measured band gaps by 0.4 eV on average, nearly always too narrow, and 28 edges of absorption by as much, either way."}, "structure": {"cell": {"a": 5.635, "c": 7.092}, "sites": [["Sr", "1a", 0, 0, 0], ["Sr", "2d", "1/3", "2/3", 0.3432], ["Al", "2d", "1/3", "2/3", 0.7883], ["Zr", "1b", 0, 0, 0.5], ["O", "2d", "1/3", "2/3", 0.0267], ["O", "6i", 0.17, 0.83, 0.6767]], "relaxed_in": "r²SCAN", "starting_structure": "a calculated one from the Alexandria database"}, "values": {"band_gap_eV": 5.06, "gap_type": "indirect", "valence_top_at": "K", "conduction_bottom_at": "Γ", "least_direct_gap_eV": 5.15, "least_direct_gap_at": "Γ", "band_gap_with_spin_orbit_eV": 5.06}, "ground_state": {"method": "r²SCAN", "program": "dft", "energy_above_hull_meV_per_atom": 71, "band_gap_eV": 4.15, "magnetic_order": "none"}, "notes_on_the_results": {"notes": ["Spin–orbit coupling doesn't change the gap in r²SCAN on this structure, and so is taken not to change HSE06's."]}, "run_times": {"this_property": ["HSE06 single point with band energies (14 atoms, 36 k-points, bands at 3 k-points): 17 s on 16 vCPUs (AMD EPYC).", "r²SCAN+SOC single point with band energies (14 atoms, 4×4×4 k-mesh, with a search for the band edges over many further k-points): 10 s on 16 vCPUs (AMD EPYC).", "Together these used 7.2 vCPU-minutes.", "Of these, the runs added for a study of the band edges with spin–orbit coupling (methods run: r²SCAN+SOC) used 2.7 vCPU-minutes.", "A calculation may also rest on runs that weren't added for it."]}}